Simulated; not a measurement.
{"formula": "W3MoSe2S6", "space_group": "P3m1", "property": "orbital make-up of the electronic states", "method": {"name": "r²SCAN+rVV10, with Löwdin's projections of the states", "program": "our DFT code", "known_error": "In our tests on 61 crystals, our DFT code and VASP agreed within 0.05 eV on a centre and 1 point on a share nine times in ten, but another choice of orbitals often changes a share by 10 to 60% of itself, and typically moves a centre by 0.1 eV, or by 0.3 for an early metal's d and 0.7 for a metal's p."}, "notes": ["Our DFT code projects the states on free atoms' orbitals, made orthogonal by Löwdin's method, and our own script averages over energy, so counts and shares are approximate.", "A shell's centre is the mean energy of the middle 80% of its filled states, over all its element's atoms, and its marks are the means around their 10% and 90% points. Its count includes its share of the bonds, so a formally empty shell has one too.", "Energies are from the valence-band top, and states are counted down to −17 eV. A shell may have gaps between its marks, so its centre is a mean and needn't be a level. Weight in a distant band can pull a mark far out, and the centre too.", "The shares of the highest filled and the lowest empty state are means over any states that are degenerate with them. Those within 0.3 eV can differ, since a flatter band nearby can outweigh that state.", "The rest of the states lies in shells that aren't named, such as most elements' outer s, or in no orbital, as between the atoms. Most metals' empty p shells aren't projected on, so their neighbours' counts and shares take in part of that weight.", "These states are calculated without spin–orbit coupling, which would split Se 4p and W 5d.", "The remaining notes are on the crystal's structure and ground state.", "With spin–orbit coupling a gap in r²SCAN+rVV10 is usually too narrow, so it needn't be nearer the real one than the gap without."], "caution": "The crystal's structure or ground state is in some doubt; see the notes after the results.", "structure": {"cell": {"a": 3.202, "c": 25.288}, "sites": [["W", "1a", 0, 0, 0], ["W", "1a", 0, 0, 0.4993], ["W", "1b", "1/3", "2/3", 0.7454], ["Mo", "1b", "1/3", "2/3", 0.2539], ["Se", "1b", "1/3", "2/3", 0.0673], ["Se", "1b", "1/3", "2/3", 0.9327], ["S", "1a", 0, 0, 0.1927], ["S", "1a", 0, 0, 0.315], ["S", "1a", 0, 0, 0.684], ["S", "1a", 0, 0, 0.8068], ["S", "1b", "1/3", "2/3", 0.438], ["S", "1b", "1/3", "2/3", 0.5607]], "relaxed_in": "r²SCAN+rVV10", "starting_structure": "a calculated one from the Alexandria database"}, "values": {"filled_shells": {"W 5d": {"electrons_per_atom": 4.9, "centre_eV": -3.67, "lower_mark_eV": null, "upper_mark_eV": -1.0}, "Mo 4d": {"electrons_per_atom": 5.1, "centre_eV": -3.85, "lower_mark_eV": null, "upper_mark_eV": -1.4}, "Se 4p": {"electrons_per_atom": 4.2, "centre_eV": -3.56, "lower_mark_eV": -6.2, "upper_mark_eV": -1.1}, "S 3p": {"electrons_per_atom": 4.3, "centre_eV": -4.21, "lower_mark_eV": -6.6, "upper_mark_eV": -2.1}}, "shares_within_0.3_eV_of_the_valence_band_top_percent": {"W 5d": 64, "Se 4p": 15, "S 3p": 11, "Mo 4d": 4, "the rest": 6}, "shares_within_0.3_eV_of_the_conduction_band_bottom_percent": {"Mo 4d": 78, "S 3p": 15, "W 5d": 1, "the rest": 6}, "shares_of_the_highest_filled_state_percent": {"W 5d": 53, "S 3p": 25, "Mo 4d": 8, "Se 4p": 6, "the rest": 7}, "shares_of_the_lowest_empty_state_percent": {"Mo 4d": 81, "S 3p": 12, "the rest": 7}}, "ground_state": {"method": "r²SCAN+rVV10", "program": "our DFT code", "energy_above_hull_meV_per_atom": 26, "magnetic_order": "none"}, "notes_on_the_results": {"notes": ["Part of W 5d lies far down, among the s bands, which pull its lower mark down to −9.2 eV, so that isn't given as a value.", "Part of Mo 4d lies far down, among the s bands, which pull its lower mark down to −9.0 eV, so that isn't given as a value.", "The remaining notes are on the crystal's structure and ground state.", "At its size, the gap in r²SCAN+rVV10 is typically 20 to 40% too narrow, by our tests, and can be under half the real one."]}, "run_times": {"this_property": ["Our DFT code, r²SCAN+rVV10 single point with density of states (12 atoms, 363 k-points, 1,200-point k-mesh for the density of states): 35 s on 16 vCPUs (AMD EPYC)."]}}